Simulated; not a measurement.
{"formula": "HoAu", "space_group": "Cmcm", "property": "Bader charges", "method": {"name": "r²SCAN, with Bader's analysis of the density", "program": "our DFT code", "known_error": "In our tests on ten compounds of lanthanides with 4f in the core, our DFT code's charge on the lanthanide was 0.03 to 0.08 e higher than VASP's, and no other element's differed by more."}, "notes": ["A Bader charge is not an oxidation state: in a salt it's usually smaller, and in an alloy it also counts how the atoms share the space.", "Our own script averages the atoms' charges, and gives any maximum of the density on a bond between two like atoms of a non-metal or metalloid to those atoms.", "Electrons between the atoms, as in an electride, count as an atom's unless the density has a maximum there.", "The values leave out spin–orbit coupling.", "The remaining notes are on the crystal's structure and ground state.", "Ho is calculated as trivalent, with its 4f electrons held in the core, so their moment and levels are left out. Its PAW file is pslibrary's, regenerated with an added f projector that was set by agreement with VASP.", "The ground state's values with spin–orbit coupling are our DFT code's without it, plus the changes that VASP finds in r²SCAN, since our DFT code can't add it with our PAW files that hold 4f electrons in the core."], "caution": "The crystal's structure or ground state is in some doubt; see the notes after the results.", "values": {"mean_charges_e": {"Ho": 1.64, "Au": -1.64}, "mean_basin_volumes_Å3": {"Ho": 16.8, "Au": 29.5}}, "structure": {"cell": {"a": 3.697, "b": 10.863, "c": 4.606}, "sites": [["Ho", "4c", 0, 0.1384, 0.25], ["Au", "4c", 0, 0.4113, 0.25]], "relaxed_in": "r²SCAN", "starting_structure": "a calculated one from the Materials Project"}, "ground_state": {"method": "r²SCAN", "program": "our DFT code", "energy_above_hull_meV_per_atom": 0, "magnetic_order_without_4f_moments": "none"}, "notes_on_the_results": {"notes": ["The remaining notes are on the crystal's structure and ground state.", "Only estimates put some other structures of this formula higher, so one may still be lower. They rest partly on a stored DFT result in VASP's r²SCAN, shifted by a fit to the scale of our DFT code's r²SCAN, and partly on a structure that a learned potential relaxed, and DFT didn't."]}, "run_times": {"this_property": ["Our DFT code, r²SCAN single point with Bader charges (4 atoms, 2,160 k-points): 25 s on 4 vCPUs (AMD EPYC)."]}}